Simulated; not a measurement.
{"film": "amorphous In–Ga–Zn oxide (In:Ga:Zn = 1:3:6)", "defect": "one added H", "method": "Plane-wave PAW DFT in VASP 6.6.1, with the potentials In_d, Ga_d_GW, Zn, O and H, at 450 eV, in a periodic amorphous cell of about 72 metal atoms, made self-consistent at the one k-point (¼, ¼, ¼). Each run begins with a rough one in PBEsol, which in a charged cell gives a BRMIX warning, as it starts from neutral atoms. Every run is a single point at a structure that r²SCAN relaxed in our DFT code, in a cell that a learned potential had quenched. A defect's structure is a minimum from a search about one site. It needn't be the lowest there, nor its charge the stable one. The cell has one defect for about 100 O, and a uniform background cancels any charge. Its O are matched to the perfect film's by the least movement, which also names any vacant site, and a distance from the defect is from the nearest of that site and its H. r²SCAN and LAK are meta-GGAs, and HSE06 is a screened hybrid. A shift is a core electron's binding energy, as XPS sees it, less its element's mean in the perfect cell. An initial-state shift has no hole, and is that of the depth of r²SCAN's 1s level, for the metals too. A shift with the hole comes from the cost in total energy of taking an electron from one atom's O 1s, In 3d, Ga 2p or Zn 2p shell and out of the cell, while the valence electrons relax, without spin, and the atoms and the other core electrons are held. That cost less the 1s level's depth is set against its mean over eight O, or two atoms of that metal, drawn at random from the perfect cell, and the difference is added to the initial-state shift. A defect's cell is aligned with the perfect one on the levels of the half of the atoms that lie furthest from the defect. The atoms described are any hydroxyl's O, the nearest metal to any H on metal and, where electrons are trapped, the nearby metal or pair of metals whose spheres gain most s electrons in r²SCAN. Beside an H, those must also match the metals that hold the electrons in our DFT code. If that leaves no O or no metal, the most changed one is added, which is that within 4 Å whose 1s level the defect moves most, up or down. In, Ga and Zn count as bonded to O within 2.65, 2.35 and 2.5 Å, and to H within 2.45, 2.2 and 2.25, and H to O within 1.3.", "film's_making": "The film is modelled by 8 cubic, periodic and stoichiometric cells of 154 atoms, with no surface and no hydrogen of their own. A learned potential cooled each from a melt, at 10 K/ps from 1,900 to 700 K, at no pressure. r²SCAN relaxed the cells to zero pressure, though a cube keeps a shear stress of about 1 GPa, and aged them: it put a vacancy (neutral, and +2) or a proton at each O, or a hydride beside each metal atom, relaxed, undid that and relaxed again, and kept any form that was over 0.04 eV lower with no O–O or metal–metal bond. A wider search can still find lower ones. A sputtered or ALD film isn't made so, and its structure may differ.", "known_errors": "An initial-state shift can have the wrong sign beside a defect: in our first 450 or so defects, r²SCAN's hole added 0.4 to 1.0 eV at a hydroxyl, and took 0.3 to 1.0 eV from a metal with trapped electrons, 0.2 ± 0.1 from a hydride's metal and 0.1 ± 0.2 from an O beside a vacancy. Beside a charged defect that was alone, with no free carriers, the shifts would be roughly 0.2 eV higher for each positive charge and lower for each negative one, which can be 100% of them, and that isn't added. The few drawn atoms leave the zero of the shifts with a hole unsure by about 0.04 eV, or 8% of a shift of 0.5 eV. In five defects' cells, a cutoff of 600 eV or four k-points moved r²SCAN's shifts by at most 0.01 eV, or 2% of their mean size. Between gases, such shifts were within about 5% of those of PySCF with all electrons, though each metal had only two or three gases. No larger cell was tried, and no second code has repeated a film.", "lab_check": "Against hydroxyls' measured O 1s shifts in eight crystalline hydroxides and oxyhydroxides, r²SCAN's were 14% (0.16 eV) off on average, mostly too small, which passes our bar of 25%. LAK's and HSE06's were 12% off. In amorphous InGaZnO₄, ZnGa₂O₄ and ZnAl₂O₄, seven separations of O 1s from a metal's line, less the same in that metal's own oxide, were 92% (0.23 eV) off in r²SCAN, which misses that bar, though the sources themselves scatter by 0.1 to 0.3 eV. The shifts of metal–metal bonds in GaSe and InSe had the right sign and were 33% too small, but are too few for a test. No shift at a vacancy or a hydride was checked.", "series": "XPS shifts: added H atoms in amorphous In–Ga–Zn oxide (In:Ga:Zn = 1:3:6)", "cell": {"name": "cell 7, site 102", "atoms_with_no_defect": "In7 Ga21 Zn42 O84", "side_Å": 12.59, "film's_density_g/cm³": 5.44}, "charge": "−1", "hydrogen_is": "H on metal", "atoms_within_4_Å_of_the_defect_or_described_below,_by_their_numbers_in_this_cell,_xyz_in_Å": "H 154: 0.00 0.00 0.00; Zn 49: 0.95 -0.48 1.23; Zn 34: 0.58 1.36 -0.87; O 137: 0.98 0.08 -2.30; O 90: -2.40 -0.14 1.03; Zn 53: -2.08 1.78 0.65; O 92: -1.05 2.37 -1.12; O 78: 1.99 1.03 1.74; Zn 28: 1.92 -1.53 -1.44; Ga 21: -2.60 -1.16 -0.50; O 108: -0.06 -0.83 2.80; O 102: 2.35 -1.72 0.54; O 81: -2.31 -0.20 -2.01; Zn 65: -0.73 -0.19 -3.14; Zn 50: 0.94 2.70 1.61; O 76: -1.80 -2.77 -0.25; Ga 10: -1.86 -0.79 2.64; O 141: 1.90 2.76 -0.24; O 126: -0.93 2.62 1.94; Zn 44: -2.76 1.65 -1.82; O 138: 0.83 -3.14 -1.83; Ga 9: -0.33 -3.83 -0.56; Zn 40: 3.45 1.82 0.55", "about_this_form": ["This form came from a search for H on metal, which usually isn't the lowest at this charge: in r²SCAN a hydroxyl beside a metal–metal bond is often lower.", "The film doesn't go back once this defect is undone, so its changes include a lasting rearrangement."], "atoms": [{"line": "O 1s of atom 78", "is": "the most changed O within 4 Å", "neighbours_(and_how_many_O_each_metal_has)": "Zn at 1.90 Å (3 O), Zn at 1.95 Å (4 O), Zn at 1.98 Å (4 O), Zn at 2.04 Å (4 O)", "from_the_defect_Å": 2.84, "in_the_perfect_film": "Zn at 1.87 Å (3 O), Zn at 2.10 Å (4 O), Zn at 2.13 Å (4 O), Zn at 2.21 Å (4 O), Zn at 2.22 Å (5 O)", "moved_from_there_Å": 0.72, "initial-state_shift_in_r²SCAN_eV": -0.81, "of_which_the_change_from_the_perfect_film_eV": -0.65, "shift_with_the_hole_eV": {"r²SCAN": -0.87, "LAK": -0.93, "HSE06": -0.9}}, {"line": "Zn 2p of atom 49", "is": "the nearest metal to an H on metal", "neighbours": "O at 1.90, 1.90 and 2.00 Å; H at 1.63 Å; nearest metal Zn at 2.82 Å", "from_the_defect_Å": 1.63, "in_the_perfect_film": "O at 1.84, 1.87 and 1.90 Å; nearest metal Zn at 3.03 Å", "moved_from_there_Å": 0.47, "initial-state_shift_in_r²SCAN_eV": 0.07, "of_which_the_change_from_the_perfect_film_eV": -0.6, "shift_with_the_hole_eV": {"r²SCAN": -0.3, "LAK": -0.39, "HSE06": -0.33}}], "other_atoms_within_4_Å": {"columns": "the atom (and its neighbours), its distance from the defect in Å, its initial-state shift in r²SCAN, and the change in that from the perfect film, in eV", "rows": ["Zn 34 (3 O and 1 H, was 4 O) 1.72 0.50 0.13", "O 137 (Zn4) 2.50 0.14 -0.32", "O 90 (Ga2Zn) 2.62 0.14 -0.27", "Zn 53 (4 O) 2.82 0.28 0.05", "O 92 (Zn4) 2.82 -0.37 -0.20", "Zn 28 (4 O) 2.84 0.39 0.00", "Ga 21 (4 O) 2.89 -0.25 -0.05", "O 108 (GaZn2) 2.92 -0.30 -0.36", "O 102 (GaZn3) 2.96 0.46 -0.28", "O 81 (GaZn2) 3.07 -0.21 -0.01", "Zn 65 (4 O) 3.23 0.17 -0.08", "Zn 50 (4 O, was 5 O) 3.28 0.12 -0.08", "O 76 (Ga2Zn) 3.31 -0.23 -0.07", "Ga 10 (4 O) 3.33 0.07 -0.20", "O 141 (GaZn3) 3.36 0.38 0.28", "O 126 (GaZn2) 3.39 0.00 0.25", "Zn 44 (4 O) 3.70 -0.02 -0.10", "O 138 (Ga2Zn) 3.73 0.30 0.00", "Ga 9 (4 O) 3.89 -0.05 -0.01", "Zn 40 (4 O) 3.93 -0.16 -0.17"]}, "initial-state_shifts_in_r²SCAN_of_the_cell's_84_O": {"mean_change_from_the_perfect_film_of_the_11_within_4_Å_eV": -0.15, "greatest_eV": {"here": 0.68, "at_the_same_sites_in_the_perfect_film": 0.74}, "number_over_+0.8_eV": {"here": 0, "at_the_same_sites_in_the_perfect_film": 0}}, "rough_addition_to_the_shifts_beside_the_defect_if_it_were_alone,_with_no_background_or_free_carriers,_as_a_point_charge_in_the_film's_calculated_static_permittivity_eV": -0.23, "mean_seconds_for_one_hole_on_16_vCPUs,_with_the_last_two_starting_from_r²SCAN's_orbitals": {"the start in PBEsol": 213, "r²SCAN": 284, "LAK": 367, "HSE06": 2366}, "run_times": ["r²SCAN ground state, with core levels and field gradients, in VASP, 2 runs (154 to 155 atoms): 461 to 504 s each on 16 vCPUs (AMD EPYC).", "single points with a core hole in r²SCAN, then LAK, then HSE06, in VASP, 2 runs (155 atoms): 2,344 to 4,119 s each on 16 vCPUs (AMD EPYC).", "LAK ground state, with core levels and field gradients, in VASP (155 atoms): 933 s on 16 vCPUs (AMD EPYC).", "HSE06 ground state, with core levels and field gradients, in VASP (155 atoms): 3,962 s on 16 vCPUs (AMD EPYC)."]}